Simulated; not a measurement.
{"formula": "Bi2Te3", "space_group": "Fmm2", "property": "relaxed structure and formation energy", "method": {"name": "r²SCAN+rVV10", "program": "dft", "known_error": "On layered crystals in our tests, it missed measured formation enthalpies by 0.08 eV per atom and volumes by 1.9% on average. Its competing phases and elements may have used any of our builds. Put on one zero, their energies agreed within 0.13 meV per atom in nine of ten, but about one magnetic run in fifty ended in another state."}, "notes": ["A learned potential took the relaxation's first steps, and DFT finished it. No distortion of lower symmetry was looked for, except any that an order of spins or orbitals brings, so the crystal may be unstable against one.", "The values with spin–orbit coupling rest on a further run, with no atom moved. All the others leave it out. In our tests on four compounds of Pb, formation energies lay 0.12 eV per atom below measured enthalpies on average without the coupling, and 0.03 below with it.", "The hull is built from a list of measured and predicted phases of these elements, in the same method. Most of those were relaxed by a learned potential and then loosely by DFT, which in a few left the potential's cell as it was.", "Without spin–orbit coupling, which lowers free atoms of Tl, Pb, Bi and Po, the cohesive energy is too high.", "A label such as Te1 counts that element's sites, in the structure's order.", "The formation energy is relative to rhombohedral Bi and trigonal Te.", "Its two gaps alone don't show whether spin–orbit coupling has inverted the bands.", "Without spin–orbit coupling, the gap in r²SCAN+rVV10 of a compound of Pb, Bi or Po can be far wider than the real one, as it is in PbTe and Bi₂Te₃.", "With spin–orbit coupling a gap in r²SCAN+rVV10 is usually too narrow, unless the bands are inverted, so it needn't be nearer the real one than the gap without."], "caution": "Some of these results are doubtful; see the notes after them.", "values": {"formation_energy_eV_per_atom": -0.252, "energy_above_hull_meV_per_atom": 16, "cohesive_energy_eV_per_atom": 2.77, "band_gap_eV": 0.65, "gap_is_direct": true, "least_direct_gap_eV": 0.65, "density_g_per_cm3": 7.41, "volume_Å3_per_atom": 35.87, "magnetic_order": "none", "formation_energy_with_spin_orbit_eV_per_atom": -0.173, "band_gap_with_spin_orbit_eV": 0.14, "least_direct_gap_with_spin_orbit_eV": 0.17, "dimensions_of_bonding": 2, "is_polar": true, "nearest_neighbours_Å": {"Bi–Te": 3.05}, "neighbours": {"Bi": "6 Te at 3.05 to 3.28 Å [BiTe₆ octahedron, angles 83 to 93°]", "Te1": "6 Bi (2 at 3.26 and 4 at 3.28 Å)", "Te2": "3 Bi (2 at 3.05 and 1 at 3.06 Å)"}, "lowest_mixture_of_other_formulas": [{"formula": "BiTe2", "space_group": "C2/m", "share_of_atoms": 0.514, "formation_energy_eV_per_atom": -0.176, "structure_is_by_analogy": true}, {"formula": "Bi8Te9", "space_group": "R-3m", "share_of_atoms": 0.486, "formation_energy_eV_per_atom": -0.239, "structure_is_from": "the Materials Project"}], "energy_above_that_mixture_meV_per_atom": -45}, "measured": ["Measured on Bi2Te3 (R-3m): band gap 0.15 eV (0 K).", "Measured on Bi2Te3 (rhombohedral): band gap 0.15 eV (approximate).", "Measured on Bi2Te3 (tellurobismuthite, R-3m): band gap 0.15 eV.", "Measured on Bi2Te3 (R-3m): cohesive energy 2.34 eV per atom (heats of formation).", "Measured on Bi2Te3 (R-3m): density 7.8587 g/cm³ (293 K, maximum-melting composition, slightly Bi-rich).", "Measured on Bi2Te3 (tetradymite, R-3m): density 7.7 g/cm³.", "Measured on Bi2Te3 (tetradymite, R-3m): density 7.73 g/cm³.", "Measured on Bi2Te3 (rhombohedral, R-3m): formation enthalpy -18.7 kcal/mol, or -0.162 eV/atom (298 K).", "Measured on Bi2Te3 (R-3m): formation enthalpy -17.9 kcal/mol (298 K, EMF).", "Measured on Bi2Te3 (R-3m): formation enthalpy -79.21 kJ/mol, or -0.1642 eV/atom (powder, 298 K, EMF of concentration cells).", "Measured on Bi2Te3 (R-3m): smallest direct gap 0.18 eV.", "Measured on Bi2Te3 (R-3m): volume 33.95 Å³/atom (diffraction).", "Measured on Bi2Te3 (R-3m): volume 33.87 Å³/atom (diffraction)."], "structure": {"cell": {"a": 4.393, "b": 21.723, "c": 7.517}, "sites": [["Bi", "8c", 0, 0.0962, 0], ["Te", "4a", 0, 0, 0.3337], ["Te", "8c", 0, 0.1754, 0.6642]], "relaxed_in": "r²SCAN+rVV10", "before_relaxation": {"source": "a calculated one from the Alexandria database", "space_group": "C2", "cell": {"a": 4.42, "b": 7.656, "c": 11.99, "beta": 90.96}, "sites": [["Bi", "4c", 0.0076, 0, 0.1749], ["Te", "2a", 0, 0.6667, 0], ["Te", "4c", 0.0142, 0.3333, 0.3187]]}}, "notes_on_the_results": {"notes": ["With a gap as narrow as this crystal's, r²SCAN+rVV10 can put the wrong valley lowest, as it does in Ge.", "In a separate calculation of its elastic constants at 0 K, a strain lowered the structure's energy, so it came out mechanically unstable. These values are for it undistorted.", "The crystal's relaxation moved far from the starting structure.", "The crystal's relaxation began in space group C2 with 5 atoms in the primitive cell, and ended within 0.03 Å of the higher symmetry of space group Fmm2.", "Through its 6 Te, Bi shares a face with 1 Bi, edges with 6 Bi, and corners with 6 Bi (Bi–Te–Bi 134 to 135°).", "The strongest bonds, judged by their lengths, form layers, and the shortest contact between those is Te–Te at 3.91 Å.", "The crystal lies 16 meV per atom above another structure of this formula, a measured one (COD 9012064) in space group R-3m. That structure has a formation energy of −0.268 eV per atom and 36.1 Å³ per atom, and is listed with 5 atoms in its primitive cell. On its own mesh of k-points, that structure's gap is 0.9 eV in r²SCAN+rVV10 (a full calculation, which looks between those k-points, may find it up to 1 eV narrower, or closed).", "No moments survive from a start with parallel spins.", "The band gap is direct, at Γ."]}, "run_times": {"relaxation_and_ground_state": ["The learned potential PET-MAD, first guess at the structure, which DFT may not use (5 atoms): 12 s on 4 vCPUs (Intel Xeon).", "r²SCAN+rVV10 single point, 2 runs (5 atoms): 9 s (72 k-points) and 10 s (42 k-points, spin-polarised) on 4 vCPUs (AMD EPYC).", "r²SCAN+rVV10 relaxation, 3 runs (5 atoms): from 10 s (243 k-points, 5 steps) to 18 s (96 k-points, 9 steps) on 16 vCPUs (AMD EPYC), summing to 42 s.", "r²SCAN+rVV10 single point with band energies (5 atoms, 147 k-points, bands at 220 k-points): 9 s on 16 vCPUs (AMD EPYC).", "r²SCAN+rVV10 single point with band energies (5 atoms, 147 k-points, bands at 5 k-points): 14 s on 4 vCPUs (AMD EPYC).", "r²SCAN+rVV10+SOC single point with band energies, 2 runs (5 atoms, 72 k-points): 10 s (bands at 12 k-points) and 19 s (with a search for the band edges over many further k-points) on 16 vCPUs (AMD EPYC).", "Together these used 24 vCPU-minutes."]}}